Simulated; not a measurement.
{"material": "amorphous SiO₂/largely crystalline HfO₂ with an oxide layer of 50% Al and 50% Lu", "family": "dipole layers between amorphous silica and largely crystalline hafnia", "design": {"dopant": "Al", "codopant": "Lu", "share": 50}, "added_cations_1e14_per_cm2": {"Al": 3.63, "Lu": 3.63}, "method": "Learned potentials made this structure. NEP89 quenched the two films, and PET-MAD relaxed them, and then, with every mass set to 25 u, melted the middle of the stack at 5000 K, held it at 3200 K for 4.5 ps, cooled it to 1400 K in 9 ps and then to 100 K, and relaxed it. r²SCAN at 500 eV (PAW, Γ point, dipole correction) then relaxed it for up to 12 steps, towards 0.12 eV/Å. Atoms tagged 0 stayed where the potentials put them, and those tagged 2 moved as one body. The undoped stacks' and crystalline oxides' values were calculated beforehand in the DFT code, with the same PAW files. A threshold shift is the vacuum step of a blank, which is the same stack with a layer of HfO₂, less this stack's.", "check_against_measurements": "This method missed its check: for six elements, differences between mean shifts were 0.32 V off, where 0.25 was allowed and predicting no change gives 0.44. That supports a large change's direction, and not its size. The other quantities are unchecked. Measured with Al alone, in other stacks: +40 mV for each 10¹⁴/cm² (Suarez-Segovia et al., IEEE Electron Device Letters), and +0.12 V for 0.56 nm of its oxide (Zheng et al., IEEE Transactions on Electron Devices, 2022). No measured shift was compared for Lu.", "limits": "There is no silicon channel, gate metal or fixed charge, and the layer was put at the interface by hand. The potentials have no explicit long-range electrostatics. PET-MAD's energies favour large dipoles more than r²SCAN's do, so it probably exaggerates differences between layers. The slab's free faces can set its gap. The melt's height is fixed by an assumed volume for each oxide, which the added thickness mostly repeats.", "note": "This is one small glass. Its step scatters from glass to glass by 0.6 to 1.2 V, depending on the layer, so only the mean of many is a prediction. A state's shares are as the DFT code divides it among the atoms, and another division would give other shares.", "zero_of_the_shifts": "The blank only adds HfO₂ to HfO₂, which should shift nothing, yet its vacuum step lies 0.26 ± 0.05 V from that of the stack with no layer, for an unknown cause. So the zero of these shifts is unsure by about that much, and those from the blank were mostly more negative than the measured ones. This layer's mean shift is negative from the blank and positive from the stack with no layer, so the calculation doesn't show which way it moves a threshold.", "threshold_shift_of_all_cells_V": {"mean": -0.135, "standard_error": 0.084, "cells": 128, "mean_from_the_stack_with_no_layer": 0.13}, "r2SCAN": {"vacuum_step_hafnia_less_silica_eV": -0.54, "slab_gap_eV": 4.295, "highest_filled_state_shares": {"O": 0.95, "Si": 0.0, "Hf": 0.04, "Lu": 0.0, "Al": 0.0}, "lowest_empty_state_shares": {"O": 0.38, "Si": 0.0, "Hf": 0.59, "Lu": 0.02, "Al": 0.01}, "threshold_shift_V": -0.257, "largest_force_left_eV_per_angstrom": 0.078, "dopants": {"Al": {"effective_coordination_number": 4.47, "oxygen_bond_angstrom": 1.816, "share_of_its_oxygens_on_Si": 0.31, "share_of_its_oxygens_on_Hf": 0.81}, "Lu": {"effective_coordination_number": 5.32, "oxygen_bond_angstrom": 2.218, "share_of_its_oxygens_on_Si": 0.21, "share_of_its_oxygens_on_Hf": 0.84}}, "Si_O_Si_bridges": 46, "oxygens_on_one_Si": 5, "O_O_bonds": 0}, "structure_from_the_learned_potentials": {"cell_angstrom": [10.5, 10.5, 29.0], "elements": "O Si O O Si O O O Si O O O Si Si O O Si O O Si Si Si O O O O O O O Si Si O O Si O Si Si O Si O O O O O O O Si O O Si O Si O Si O Si O O O Si O O O Si O O Si Si O O O O O O Hf O O Hf O Hf O Hf O O Hf O O O O O O Hf O O Hf Hf O O Hf O Hf O O O O O O Hf Hf Hf O Hf O Hf Hf O Hf O O O O Hf O O O Hf Hf O O Hf O O O Hf O O Hf O O O Hf O O O O O O O O Lu O Al Al O Lu Lu Lu Al O O O Al O O", "tags": "11101001111001111000000001101101110011010000100011111010011010010000101122212222121121212211212111112211211111222112112211221221122212111222122111111111111111111111", "positions_angstrom": [[10.011, 0.746, 12.62], [9.711, 9.711, 12.105], [5.994, 6.18, 9.347], [5.727, 4.44, 7.55], [4.517, 8.5, 11.808], [9.86, 3.636, 6.15], [4.069, 10.345, 7.888], [8.044, 7.528, 10.964], [0.666, 1.786, 12.068], [6.887, 3.793, 9.918], [5.186, 7.656, 12.941], [3.89, 1.062, 5.546], [5.192, 7.603, 6.334], [5.758, 0.883, 11.195], [0.97, 4.873, 10.264], [3.235, 5.766, 9.363], [1.649, 6.108, 9.456], [2.062, 2.992, 5.899], [9.553, 6.292, 6.308], [6.739, 4.906, 8.707], [4.602, 10.347, 6.343], [10.162, 10.208, 6.776], [0.714, 2.523, 8.086], [4.682, 3.587, 5.462], [3.867, 2.398, 7.804], [8.53, 9.006, 12.971], [2.186, 1.379, 12.513], [0.279, 1.008, 5.978], [8.936, 2.271, 9.563], [8.487, 8.574, 9.676], [3.622, 2.554, 6.185], [1.437, 7.471, 10.331], [4.8, 1.911, 12.064], [8.274, 7.347, 12.644], [6.201, 0.14, 6.511], [4.479, 6.776, 9.178], [1.675, 7.632, 11.929], [0.662, 1.509, 10.482], [4.22, 1.172, 8.83], [3.206, 1.402, 10.083], [7.399, 4.626, 5.574], [4.439, 8.884, 5.636], [8.222, 4.952, 8.021], [5.248, 6.187, 5.539], [5.638, 1.103, 9.582], [1.017, 6.368, 8.015], [5.783, 4.693, 5.957], [9.318, 7.638, 8.644], [1.76, 6.028, 12.44], [1.536, 4.53, 11.756], [2.939, 8.584, 12.249], [3.283, 2.121, 11.544], [0.414, 9.769, 14.94], [8.778, 4.847, 6.474], [5.314, 9.915, 11.66], [7.301, 9.563, 7.013], [8.658, 9.953, 6.235], [2.958, 3.72, 11.603], [0.48, 8.684, 12.442], [10.303, 7.266, 7.399], [7.262, 1.38, 11.457], [10.142, 0.188, 8.33], [4.367, 7.405, 7.704], [7.918, 2.805, 10.738], [7.586, 9.566, 8.616], [0.325, 8.695, 6.745], [10.347, 1.604, 9.097], [0.586, 2.57, 6.47], [8.432, 3.406, 12.115], [6.732, 8.081, 6.611], [9.354, 9.666, 10.541], [4.445, 7.915, 10.303], [8.8, 9.532, 21.524], [5.3, 6.809, 21.723], [1.801, 8.283, 23.109], [9.144, 8.08, 15.623], [3.542, 1.887, 23.533], [0.047, 0.446, 22.003], [5.293, 4.279, 21.526], [0.047, 5.695, 22.01], [1.551, 2.841, 17.983], [5.302, 8.282, 23.113], [3.634, 5.652, 19.786], [2.164, 3.921, 15.372], [7.048, 0.445, 22.01], [5.142, 0.962, 18.125], [7.046, 1.884, 23.538], [6.931, 5.584, 19.922], [0.05, 9.578, 23.476], [1.798, 6.808, 21.721], [4.706, 8.009, 18.625], [8.664, 4.64, 19.337], [1.797, 1.559, 21.717], [9.737, 1.745, 15.261], [8.794, 3.031, 23.114], [9.17, 10.327, 15.827], [3.42, 0.106, 19.786], [3.386, 7.471, 16.648], [7.297, 3.349, 16.95], [7.09, 3.168, 19.157], [1.794, 3.031, 23.11], [7.053, 9.578, 23.486], [0.567, 3.388, 12.447], [9.322, 3.025, 18.132], [3.55, 7.139, 23.533], [3.671, 3.061, 19.418], [2.087, 10.385, 17.55], [5.367, 4.25, 19.396], [1.561, 9.717, 19.394], [1.947, 4.324, 19.301], [0.047, 1.884, 23.534], [3.548, 5.696, 22.008], [8.799, 6.809, 21.722], [2.215, 5.917, 15.676], [3.198, 1.545, 18.023], [8.797, 1.562, 21.72], [5.853, 0.514, 16.151], [0.085, 5.159, 19.791], [3.552, 9.581, 23.484], [0.051, 7.136, 23.537], [1.628, 7.564, 14.68], [8.754, 1.076, 18.909], [5.305, 9.529, 21.528], [5.298, 1.558, 21.724], [8.166, 5.342, 17.486], [8.801, 8.282, 23.11], [7.047, 5.694, 22.011], [9.548, 10.224, 17.745], [6.394, 9.392, 17.435], [3.547, 0.445, 22.007], [7.038, 4.327, 23.487], [1.804, 9.53, 21.523], [3.809, 1.574, 16.109], [5.294, 3.033, 23.112], [7.159, 0.251, 19.879], [0.041, 0.496, 19.912], [5.458, 9.836, 19.247], [8.789, 4.281, 21.529], [7.052, 7.135, 23.538], [1.795, 4.28, 21.527], [8.562, 6.143, 15.615], [0.04, 4.327, 23.483], [3.543, 4.33, 23.484], [7.433, 0.242, 14.825], [4.633, 9.466, 15.605], [6.271, 6.989, 15.87], [2.297, 5.51, 17.708], [7.607, 1.349, 17.172], [7.273, 6.438, 13.582], [2.489, 9.333, 15.69], [6.226, 2.54, 15.262], [3.193, 6.986, 18.472], [5.583, 6.642, 14.274], [4.197, 5.579, 14.689], [8.077, 2.292, 13.951], [0.21, 3.388, 16.244], [4.315, 3.567, 15.443], [5.24, 8.122, 16.784], [9.633, 6.774, 13.373], [8.353, 4.04, 15.303], [0.06, 5.577, 15.862], [10.473, 8.093, 14.376], [1.789, 7.874, 19.035], [5.378, 4.104, 17.314]]}, "structure_after_r2SCAN": {"cell_angstrom": [10.5, 10.5, 29.0], "elements": "O Si O O Si O O O Si O O O Si Si O O Si O O Si Si Si O O O O O O O Si Si O O Si O Si Si O Si O O O O O O O Si O O Si O Si O Si O Si O O O Si O O O Si O O Si Si O O O O O O Hf O O Hf O Hf O Hf O O Hf O O O O O O Hf O O Hf Hf O O Hf O Hf O O O O O O Hf Hf Hf O Hf O Hf Hf O Hf O O O O Hf O O O Hf Hf O O Hf O O O Hf O O Hf O O O Hf O O O O O O O O Lu O Al Al O Lu Lu Lu Al O O O Al O O", "tags": "11101001111001111000000001101101110011010000100011111010011010010000101122212222121121212211212111112211211111222112112211221221122212111222122111111111111111111111", "positions_angstrom": [[9.926, 0.846, 12.522], [9.699, 9.809, 11.976], [5.985, 6.169, 9.358], [5.727, 4.44, 7.55], [4.597, 8.602, 11.646], [9.86, 3.636, 6.15], [4.069, 10.345, 7.888], [8.009, 7.564, 10.836], [0.674, 1.812, 12.065], [6.855, 3.794, 9.889], [5.437, 7.716, 12.62], [3.89, 1.062, 5.546], [5.192, 7.603, 6.334], [5.806, 0.989, 11.144], [0.965, 4.881, 10.283], [3.222, 5.798, 9.388], [1.631, 6.162, 9.518], [2.062, 2.992, 5.899], [9.553, 6.292, 6.308], [6.739, 4.906, 8.707], [4.602, 10.347, 6.343], [10.162, 10.208, 6.776], [0.714, 2.523, 8.086], [4.682, 3.587, 5.462], [3.867, 2.398, 7.804], [8.539, 9.051, 12.825], [2.176, 1.322, 12.505], [0.279, 1.008, 5.978], [8.907, 2.255, 9.449], [8.488, 8.608, 9.622], [3.622, 2.554, 6.185], [1.47, 7.435, 10.516], [4.798, 1.93, 12.052], [8.319, 7.414, 12.454], [6.201, 0.14, 6.511], [4.479, 6.776, 9.178], [1.754, 7.677, 12.166], [0.669, 1.577, 10.474], [4.22, 1.172, 8.83], [3.21, 1.288, 10.09], [7.399, 4.626, 5.574], [4.439, 8.884, 5.636], [8.222, 4.952, 8.021], [5.248, 6.187, 5.539], [5.663, 1.228, 9.538], [1.017, 6.368, 8.015], [5.783, 4.693, 5.957], [9.318, 7.638, 8.644], [1.907, 5.926, 12.495], [1.578, 4.511, 11.746], [3.072, 8.688, 12.192], [3.274, 2.056, 11.522], [0.493, 9.874, 14.763], [8.778, 4.847, 6.474], [5.409, 10.003, 11.536], [7.301, 9.563, 7.013], [8.658, 9.953, 6.235], [2.955, 3.643, 11.52], [0.522, 8.925, 12.281], [10.303, 7.266, 7.399], [7.289, 1.53, 11.445], [10.142, 0.188, 8.33], [4.367, 7.405, 7.704], [7.968, 2.871, 10.63], [7.586, 9.566, 8.616], [0.325, 8.695, 6.745], [10.347, 1.604, 9.097], [0.586, 2.57, 6.47], [8.61, 3.552, 11.896], [6.732, 8.081, 6.611], [9.296, 9.758, 10.442], [4.457, 8.037, 10.154], [8.894, 9.961, 21.007], [5.395, 7.238, 21.206], [1.896, 8.712, 22.592], [9.192, 8.238, 15.358], [3.637, 2.317, 23.016], [0.142, 0.876, 21.486], [5.388, 4.709, 21.01], [0.142, 6.125, 21.493], [1.654, 3.132, 17.564], [5.397, 8.712, 22.597], [3.709, 6.044, 19.266], [2.301, 4.095, 14.985], [7.143, 0.874, 21.493], [5.286, 1.314, 17.643], [7.141, 2.314, 23.021], [7.035, 5.967, 19.406], [0.145, 10.008, 22.959], [1.893, 7.238, 21.204], [4.668, 8.398, 18.107], [8.773, 4.976, 18.886], [1.892, 1.988, 21.2], [9.96, 1.824, 15.007], [8.889, 3.461, 22.597], [9.25, 10.474, 15.636], [3.482, 0.486, 19.255], [3.346, 7.815, 16.089], [7.411, 3.548, 16.588], [7.154, 3.518, 18.722], [1.889, 3.46, 22.593], [7.148, 10.008, 22.969], [0.62, 3.389, 12.499], [9.42, 3.309, 17.761], [3.645, 7.568, 23.016], [3.788, 3.43, 18.931], [2.219, 10.712, 17.037], [5.451, 4.654, 18.885], [1.566, 10.077, 18.834], [2.051, 4.666, 18.817], [0.142, 2.313, 23.017], [3.643, 6.125, 21.491], [8.894, 7.238, 21.205], [2.318, 6.094, 15.145], [3.326, 1.876, 17.555], [8.892, 1.991, 21.204], [5.976, 0.749, 15.711], [0.189, 5.531, 19.268], [3.647, 10.01, 22.968], [0.146, 7.566, 23.02], [1.697, 7.747, 13.981], [8.89, 1.369, 18.553], [5.4, 9.959, 21.011], [5.393, 1.987, 21.207], [8.216, 5.57, 17.034], [8.896, 8.712, 22.594], [7.142, 6.124, 21.494], [9.729, 10.376, 17.54], [6.505, 9.681, 17.019], [3.642, 0.874, 21.49], [7.133, 4.756, 22.971], [1.899, 9.959, 21.006], [3.919, 1.766, 15.608], [5.389, 3.462, 22.596], [7.217, 0.623, 19.401], [0.216, 1.017, 19.446], [5.523, 10.189, 18.788], [8.884, 4.711, 21.013], [7.147, 7.564, 23.022], [1.89, 4.709, 21.01], [8.731, 6.27, 15.228], [0.135, 4.756, 22.967], [3.638, 4.759, 22.968], [7.594, 0.403, 14.489], [4.798, 9.715, 15.123], [6.277, 7.212, 15.592], [2.409, 5.809, 17.193], [7.822, 1.547, 16.767], [7.4, 6.45, 13.417], [2.636, 9.692, 15.171], [6.394, 2.738, 14.866], [3.18, 7.347, 17.928], [5.697, 6.786, 14.02], [4.289, 5.759, 14.292], [8.28, 2.387, 13.687], [0.316, 3.578, 15.851], [4.456, 3.73, 14.946], [5.309, 8.439, 16.365], [9.732, 6.89, 13.109], [8.614, 4.141, 14.991], [0.223, 5.811, 15.427], [10.486, 8.29, 14.108], [1.79, 8.225, 18.524], [5.469, 4.328, 16.822]]}, "run_times": ["melt and quench of 2 cells with the learned potential PET-MAD, 64 runs (164 atoms): 1,995 to 9,779 s each on 4 vCPUs (AMD EPYC, Intel Xeon).", "r²SCAN relaxation, 128 runs (164 atoms): 112 to 1,323 s each on 16 vCPUs (AMD EPYC, Intel Xeon).", "HSE06 single point, 4 runs (164 atoms): 465 to 847 s each on 16 vCPUs (AMD EPYC, Intel Xeon)."]}